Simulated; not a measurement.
{"formula": "CuAlTeSe", "space_group": "I2_12_12_1", "property": "band gap under pressure", "method": {"name": "r²SCAN, from cells of slightly less and more volume with the shape and atoms relaxed, at 0 K", "program": "dft", "known_error": "In our tests of r²SCAN on nine mostly stiff crystals without moments, the gap's dE/d ln V was on average 1.0 eV from the measured one and its dE/dP 7 meV per GPa, though a soft crystal's error per GPa can be many times that."}, "notes": ["The slopes leave out spin–orbit coupling, which can change them.", "The remaining notes are on the crystal's structure and ground state.", "r²SCAN puts Cu's and Ag's filled d levels too high, so such a compound's gap is typically 0.6 to 1.1 eV too narrow, and can close.", "With spin–orbit coupling a gap in r²SCAN is usually too narrow, so it needn't be nearer the real one than the gap without."], "values": {"gap_slope_with_pressure_meV_per_GPa": 30.7, "gap_slope_with_log_volume_eV": -1.91, "least_direct_gap_slope_with_log_volume_eV": -1.91, "hydrostatic_bulk_modulus_GPa": 62.1}, "structure": {"cell": {"a": 5.835, "b": 5.831, "c": 11.495}, "sites": [["Cu", "4c", 0, 0.25, 0.1362], ["Al", "4c", 0, 0.25, 0.6341], ["Te", "4b", 0.25, 0.0091, 0], ["Se", "4a", 0.7447, 0, 0.25]], "relaxed_in": "r²SCAN", "starting_structure": "a calculated one from the Open Quantum Materials Database"}, "ground_state": {"method": "r²SCAN", "program": "dft", "energy_above_hull_meV_per_atom": 26, "band_gap_eV": 1.21, "band_gap_with_spin_orbit_eV": 1.11, "magnetic_order": "none"}, "notes_on_the_results": {"notes": ["With 2% less and more volume (steps of 0.02 in ln V), and the shape and atoms relaxed, the pressure changes by +1.30 and −1.18 GPa, which is a bulk modulus of 62.1 GPa. Each 1% of volume changes a by 0.37%, b by 0.32% and c by 0.31%.", "The r²SCAN gap changes by +35 meV when squeezed and by −41 meV when stretched, so dE/d ln V is −1.91 eV and dE/dP is 30.7 meV per GPa.", "The gap stays direct, so the least direct gap has nearly the same slope."]}, "run_times": {"this_property": ["r²SCAN relaxation in a fixed cell, 6 runs (8 atoms, 200 k-points): from 10 s (1 step) to 19 s (5 steps) on 16 vCPUs (AMD EPYC), summing to 90 s.", "r²SCAN single point with band energies, 3 runs (8 atoms, 48 k-points, bands at 35 k-points): 15 to 19 s each on 4 vCPUs (AMD EPYC), summing to 49 s.", "Together these used 27 vCPU-minutes."]}}